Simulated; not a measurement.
{"formula": "CuSc7S5", "space_group": "Cmcm", "property": "band gap", "method": {"name": "HSE06, without phonons or spin–orbit coupling", "program": "dft", "known_error": "In our tests HSE06 closed several narrow gaps, of up to 0.3 eV, and an optical one of 0.75 eV. A zero can also be false where the real crystal has a lower symmetry."}, "notes": ["The calculation keeps the crystal's symmetry, so it could miss a gap that needs orbitals or charges to order, or atoms to pair."], "values": {"band_gap_eV": 0.0}, "structure": {"cell": {"a": 3.646, "b": 12.012, "c": 21.9}, "sites": [["Cu", "4c", 0, 0.201, 0.25], ["Sc", "4c", 0, 0.5354, 0.25], ["Sc", "8f", 0, 0.0889, 0.112], ["Sc", "8f", 0, 0.1881, 0.6781], ["Sc", "8f", 0, 0.3625, 0.0374], ["S", "4a", 0, 0, 0], ["S", "8f", 0, 0.2763, 0.5717], ["S", "8f", 0, 0.4504, 0.1429]], "relaxed_in": "r²SCAN", "starting_structure": "a calculated one from the Alexandria database"}, "ground_state": {"method": "r²SCAN", "program": "dft", "energy_above_hull_meV_per_atom": 5, "band_gap_eV": 0.0, "magnetic_order": "none"}, "run_times": {"this_property": ["HSE06 single point with band energies (26 atoms, 54 k-points, bands at 11 k-points): 1.7 min on 32 vCPUs (Intel Xeon).", "HSE06 single point (26 atoms, 54 k-points): 86 s on 32 vCPUs (Intel Xeon).", "Together these used 1.7 vCPU-hours."]}}